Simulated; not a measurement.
{"formula": "EuAu", "space_group": "Pnma", "property": "plasma frequency and Fermi velocity", "method": {"name": "r²SCAN", "program": "The DFT code and BoltzTraP2 26.3.1", "known_error": "In our tests on 28 metals, its plasma frequencies missed the measured ones by 13% in the median and were mostly too high, most of all in the magnets Fe and FeSn, at 1.7 and 2.6 times the measured."}, "notes": ["BoltzTraP2 interpolated the bands from 408 irreducible k-points. The sums over the Fermi surface are at 300 K, without spin–orbit coupling. The plasma frequency is Drude's, unscreened. All electrons are taken to have one mean free path λ, which isn't calculated. Correlations that make electrons heavier are left out.", "These are the figures of the magnetic order that is given, and can change much with that order.", "The remaining notes are on the crystal's structure and ground state.", "r²SCAN puts Eu's filled 4f levels too high, which narrows the gap of a compound of divalent Eu or closes it, and its volume can be 5% too small.", "r²SCAN can choose the wrong magnetic order in a metal."], "caution": "The crystal's structure or ground state is in some doubt; see the notes after the results.", "values": {"plasma_frequency_eV": 3.2, "rms_fermi_velocity_1e5_m_per_s": 3.91, "resistivity_times_mean_free_path_1e-16_ohm_m2": 20.8, "lowest_plasma_frequency_eV": 2.97, "highest_plasma_frequency_eV": 3.37, "resistivity_times_mean_free_path_along_best_axis_1e-16_ohm_m2": 19.0, "resistivity_times_mean_free_path_along_worst_axis_1e-16_ohm_m2": 24.8, "spin_polarisation_of_current_percent": -17}, "structure": {"cell": {"a": 7.697, "b": 4.707, "c": 5.986}, "sites": [["Eu", "4c", 0.1826, 0.25, 0.1392], ["Au", "4c", 0.0402, 0.25, 0.6433]], "relaxed_in": "r²SCAN", "starting_structure": "a calculated one from the Materials Project"}, "ground_state": {"method": "r²SCAN", "program": "dft", "energy_above_hull_meV_per_atom": 0, "magnetic_order": "ferromagnetic"}, "notes_on_the_results": {"notes": ["The plasma frequency is 3.37 eV along b, 3.24 along a and 2.97 along c, with a root mean square of 3.20.", "The resistivity times λ is 19.0 × 10⁻¹⁶ Ω m² along b, 19.6 along a and 24.8 along c, with a harmonic mean of 20.8.", "The mean plasma frequency is 2.06 eV for the majority spin and 2.45 eV for the minority spin, which add in squares. In these sums the two spins have 0.46 and 0.23 states per eV and atom, with root-mean-square velocities of 3.07 and 5.22 × 10⁵ m/s. With one relaxation time, the current's spin polarisation is 17%, in favour of the minority spin.", "The remaining notes are on the crystal's structure and ground state.", "Spin–orbit coupling takes the ground state's density of states at the Fermi level from 0.70 to 1.00 per eV per atom. So large a change may come from a sharp peak, and is then unreliable."]}, "run_times": {"this_property": ["r²SCAN single point with band energies, 6 runs (8 atoms, 504 k-points, spin-polarised): from 25 s (bands at 180 k-points) to 48 s (bands at 320 k-points) on 16 vCPUs (AMD EPYC), summing to 3.6 min.", "BoltzTraP2, band interpolation and Boltzmann transport, 3 runs (8 atoms): from 19 s (34 bands, 72 irreducible k-points) to 22 s (34 bands, 180 irreducible k-points) on 4 vCPUs (Intel Xeon), summing to 61 s.", "Together these used 61 vCPU-minutes."]}}